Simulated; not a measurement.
{"formula": "Sr6YMn(BO3)6", "space_group": "P-1", "property": "magnetic ground state among collinear orders", "method": {"name": "r²SCAN+U (U = 1.7 eV on Mn)", "program": "dft", "known_error": "On oxides and halides with a U in our tests, it told rightly whether a magnet has a net moment or is an antiferromagnet in 158 of 184, missed measured ordered moments by 0.3 μB on average, and gave an order to 10 of 11 that really have none."}, "notes": ["The moments are spins alone, and a site's is that within a sphere whose radius is about 0.4 of its atom's shortest bond.", "A label such as O9 counts that element's sites, in the structure's order.", "In our tests on oxides, the gap in r²SCAN with a U missed measured ones by 0.5 eV on average, and was about as often too wide as too narrow.", "With a U, an order of the d orbitals can distort a crystal far more than it really does."], "caution": "Some of these results are doubtful; see the notes after them.", "values": {"magnetic_order": "ferromagnetic", "kind_of_order_is_decided_in_this_method": false, "net_moment_μB_per_formula_unit": 4.0, "magnetisation_T": 0.12, "site_moments_μB": {"Mn": 3.39, "O9": 0.04}, "list_of_orders": [{"order": "spins opposed in all of the Mn–Mn pairs at 7.63 Å and all at 7.79 Å", "energy_meV_per_magnetic_atom": -0.2}, {"order": "spins opposed in half of the Mn–Mn pairs at 7.63 Å and all at 7.79 Å", "energy_meV_per_magnetic_atom": -0.2}, {"order": "spins opposed in none of the Mn–Mn pairs at 7.63 Å and all at 7.79 Å", "energy_meV_per_magnetic_atom": -0.2}, {"order": "spins opposed in half of the Mn–Mn pairs at 7.63 Å and none at 7.79 Å", "energy_meV_per_magnetic_atom": -0.1}, {"order": "parallel spins", "energy_meV_per_magnetic_atom": 0}]}, "structure": {"cell": {"a": 7.629, "b": 7.636, "c": 7.786, "alpha": 104.65, "beta": 105.67, "gamma": 105.36}, "sites": [["Sr", "2i", 0.1649, 0.2639, 0.6536], ["Sr", "2i", 0.2703, 0.6494, 0.1625], ["Sr", "2i", 0.3487, 0.8311, 0.7356], ["Y", "1a", 0, 0, 0], ["Mn", "1h", 0.5, 0.5, 0.5], ["B", "2i", 0.0518, 0.3743, 0.2978], ["B", "2i", 0.2968, 0.0498, 0.3782], ["B", "2i", 0.3793, 0.2985, 0.0398], ["O", "2i", 0.0079, 0.819, 0.7219], ["O", "2i", 0.0679, 0.5524, 0.8009], ["O", "2i", 0.183, 0.2779, 0.985], ["O", "2i", 0.2015, 0.9302, 0.4527], ["O", "2i", 0.2344, 0.5003, 0.4315], ["O", "2i", 0.2786, 0.9899, 0.1892], ["O", "2i", 0.4284, 0.2346, 0.4993], ["O", "2i", 0.442, 0.1862, 0.9215], ["O", "2i", 0.4926, 0.5627, 0.7892]], "relaxed_in": "r²SCAN+U (U = 1.7 eV on Mn)", "starting_structure": "a calculated one from the Materials Cloud three-dimensional crystals database, as copied in the data set Massive Atomic Diversity"}, "ground_state": {"method": "r²SCAN+U", "program": "dft", "energy_above_hull_meV_per_atom": 0}, "notes_on_the_results": {"notes": ["By their coarse meshes of k-points, the list's energies can be several meV off.", "The crystal's relaxation began in space group R-3 with 32 atoms in the primitive cell, and didn't keep that symmetry.", "The magnetic order is undecided, since the lowest states are too close to rank with confidence. One of them has opposed spins and no net moment, and the values are for another. The spins lie 7.6 Å or more apart and hardly couple, so they would be paramagnetic at all but the lowest temperatures.", "No state is clearly lower than this one, of those found from eight collinear starts. The list's distances and energies, per Mn, are from rougher runs with fewer k-points, on the structure relaxed from parallel spins. With the full k-points, and relaxed only where that promised a gain, the best other state lies 0.2 meV per Mn lower. That is so slight that parallel spins are shown by convention. The gap depends on the order: in r²SCAN+U and on the same k-points, another state, with opposed spins and no net moment, has a gap that is 0.07 eV wider. The list leaves out further states, from 0.0 up.", "The electrons with a U may settle in several states, and this is the lowest that a search found in this cell. The orbitals with a U have less symmetry than the starting structure, and the atoms were free to follow. A run that starts from free atoms' orbitals, with high parallel spins, ends instead in a metal. Before DFT's relaxation, which may have begun from a structure that a learned potential had relaxed, that lies 3 meV per atom above the lowest state that a search of the orbitals finds."]}}